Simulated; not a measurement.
{"formula": "KCeCdCl6", "space_group": "P-31c", "property": "electric field gradients and quadrupole couplings", "method": {"name": "r²SCAN+U (U = 1 eV on Ce)", "program": "dft", "known_error": "In our tests on 74 crystals, none a known magnet or with a U, 83 quadrupole couplings lay typically 10% from the measured ones, but small ones can be far off, and in four salts with nearly degenerate d orbitals Fe's Mössbauer splittings were mostly 1.6 to 3 times too large."}, "notes": ["The gradients are for atoms at rest. Vzz is the tensor's principal value of largest size. A coupling is the size of eQVzz/h, for the isotope's tabulated quadrupole moment Q (Stone, IAEA, INDC(NDS)-0833, 2021).", "Spin–orbit coupling is left out, which can move the gradients at and beside Ce. In our tests it moved some heavy elements' by next to nothing, and Bi's in Bi₂Se₃ by over half.", "The gradients are those of the magnetic state, whose order, uneven filling of the orbitals or slight distortion can give a site a gradient or an asymmetry that the structure's symmetry forbids. Where it makes a site's atoms differ, the largest is given. An NQR line leaves out the hyperfine field of that order, which would split it.", "The remaining notes are on the crystal's structure and ground state.", "In our tests on UO₂, CeO₂ and CeF₃, the gap in r²SCAN+U was about 1 to 3 eV too narrow (against the measured gaps in Chen and Kaltsoyannis, J. Phys. Chem. C 126, 11426, 2022; Lukens et al., Chemical Science, 2023; and Itoh et al., Journal of Luminescence, 2009).", "r²SCAN+U can choose the wrong magnetic order, or give one to a crystal that really has none."], "caution": "Some of these results are doubtful; see the notes after them.", "structure": {"cell": {"a": 7.031, "c": 13.462}, "sites": [["K", "2b", 0, 0, 0], ["Ce", "2c", "1/3", "2/3", 0.25], ["Cd", "2d", "2/3", "1/3", 0.25], ["Cl", "12i", 0.0142, 0.3718, 0.6366]], "relaxed_in": "r²SCAN+U (U = 1 eV on Ce)", "starting_structure": "a calculated one from the Alexandria database"}, "values": {"sites": {"K": {"Vzz_1e21_V_per_m2": -0.177, "asymmetry": 0.0, "isotope": "39K", "quadrupole_coupling_size_MHz": 0.258, "highest_NQR_line_MHz": 0.129}, "Ce": {"Vzz_1e21_V_per_m2": null}, "Cd": {"Vzz_1e21_V_per_m2": -0.088, "asymmetry": 0.0}, "Cl": {"Vzz_1e21_V_per_m2": 5.23, "asymmetry": 0.99, "isotope": "35Cl", "quadrupole_coupling_size_MHz": 10.3, "highest_NQR_line_MHz": 5.96}}}, "ground_state": {"method": "r²SCAN+U", "program": "dft", "energy_above_hull_meV_per_atom": 37, "magnetic_order": "ferromagnetic", "kind_of_order_is_decided_in_this_method": false}, "notes_on_the_results": {"notes": ["In 10²¹ V/m², Vzz comes out as +3.16 (asymmetry 0.00) at Ce. That isn't given as a value, since the f shell may be partly filled, and this calculation can't be relied on for which of its orbitals are filled.", "By Löwdin's projections, Cl's p orbital along the axis of Vzz holds 1.84 electrons, and the two across it 1.87 each on average. These counts move charge from anions to cations, so they compare only between sites with like neighbours, and to about 0.03 electron. In our tests an imbalance of under 0.2 electron followed the gradient poorly.", "Where the asymmetry is near 1, Vzz's sign and axis say little.", "The remaining notes are on the crystal's structure and ground state.", "The magnetic order is undecided, since the lowest states are too close to rank with confidence. The spins lie 7.0 Å or more apart and hardly couple, so they would be paramagnetic at all but the lowest temperatures.", "The electrons with a U may settle in several states, and this is the lowest that a search found in this cell."]}, "run_times": {"this_property": ["r²SCAN+U single point with electric field gradients (18 atoms, 75 k-points, spin-polarised): 26 s on 16 vCPUs (Intel Xeon).", "r²SCAN+U single point (18 atoms, 75 k-points, spin-polarised): 33 s on 16 vCPUs (Intel Xeon).", "Together these used 16 vCPU-minutes."]}}